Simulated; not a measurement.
{"material": "amorphous SiO₂/largely crystalline HfO₂ with an oxide layer of 50% Gd and 50% Sc, at 3.6×10¹⁴ cations/cm²", "family": "thinner and thicker dipole layers between amorphous silica and largely crystalline hafnia", "design": {"dopant": "Gd", "codopant": "Sc", "share": 50, "cations": 4}, "added_cations_1e14_per_cm2": {"Gd": 1.81, "Sc": 1.81}, "method": "Learned potentials made this structure. NEP89 quenched the two films, and PET-MAD relaxed them, and then, with every mass set to 25 u, melted the middle of the stack at 5000 K, held it at 3200 K for 4.5 ps, cooled it to 1400 K in 9 ps and then to 100 K, and relaxed it. r²SCAN in VASP at 420 eV (PAW, Γ point, dipole correction) then relaxed it for up to 12 steps, towards 0.12 eV/Å. Atoms tagged 0 stayed where the potentials put them, and those tagged 2 moved as one body. A threshold shift is the vacuum step of a blank, which is the same stack with a layer of HfO₂, less this stack's. The learned potential is poor for open 4f shells, so it melted Y in place of Gd, and only the DFT relaxation tells the two apart. There Gd is trivalent, with its 4f electrons held in the core, so their levels are left out of the gap. Our DFT code has no PAW file of Eu, Gd or Yb with 4f in the core, so VASP calculated these cells. The undoped ones are our DFT code's. The blank's layer has as many cations as this one. What HSE06 adds to the blank is taken from a blank with eight. No cell was tested for whether bonds still join the silica to the hafnia.", "check_against_measurements": "At this dose the method failed its check. With La, Al and Y, mean shifts from the blank were 0.165 V off, where predicting no shift gives 0.166, though the three came out in the measured order. From the stack with no layer, which wasn't the check's zero, they were 0.05 V off. The measured values were interpolated or scaled from other doses, and the other elements and quantities are unchecked at this one. Measured with Gd alone, in other stacks: about −0.35 V from a cap of unknown dose, though +0.11 V without the gate's silicon overlayer (Caraveo-Frescas et al., Applied Physics Letters, 2012). Measured with Sc alone, in other stacks: −0.05 V for a whole film of its oxide, with fixed charge taken out (Adachi et al., ECS Transactions 11(4), 157, 2007).", "limits": "There is no silicon channel, gate metal or fixed charge, and the layer was put at the interface by hand. The potentials have no explicit long-range electrostatics. PET-MAD's energies favour large dipoles more than r²SCAN's do, so it probably exaggerates differences between layers. The slab's free faces can set its gap. The melt's height is fixed by an assumed volume for each oxide, which the added thickness mostly repeats.", "note": "This is one small glass. Its step scatters from glass to glass by 0.6 to 1.2 V, depending on the layer, so only the mean of many is a prediction. A state's shares are of its weight inside VASP's PAW spheres, and another division would give other shares.", "zero_of_the_shifts": "The blank only adds HfO₂ to HfO₂, which should shift nothing, yet its vacuum step lies 0.21 ± 0.05 V from that of the stack with no layer, for an unknown cause. So the zero of these shifts is unsure by about that much, and those from the blank were mostly more negative than the measured ones. This layer's mean shift is negative from the blank and positive from the stack with no layer, so the calculation doesn't show which way it moves a threshold.", "threshold_shift_of_all_cells_V": {"mean": -0.132, "standard_error": 0.083, "cells": 128, "mean_from_the_stack_with_no_layer": 0.081}, "r2SCAN": {"vacuum_step_hafnia_less_silica_eV": -1.756, "slab_gap_eV": 4.253, "highest_filled_state_shares": {"O": 0.97, "Si": 0.01, "Hf": 0.01, "Sc": 0.02, "Gd": 0.0}, "lowest_empty_state_shares": {"O": 0.14, "Si": 0.0, "Hf": 0.86, "Sc": 0.0, "Gd": 0.0}, "threshold_shift_V": 0.769, "largest_force_left_eV_per_angstrom": 0.931, "dopants": {"Gd": {"effective_coordination_number": 5.72, "oxygen_bond_angstrom": 2.299, "share_of_its_oxygens_on_Si": 0.0, "share_of_its_oxygens_on_Hf": 0.9}, "Sc": {"effective_coordination_number": 4.14, "oxygen_bond_angstrom": 2.041, "share_of_its_oxygens_on_Si": 0.67, "share_of_its_oxygens_on_Hf": 0.33}}, "Si_O_Si_bridges": 44, "oxygens_on_one_Si": 8, "O_O_bonds": 0}, "structure_from_the_learned_potentials": {"cell_angstrom": [10.5, 10.5, 28.0], "elements": "O O O O O O Si O O O O Si O Si O O O O O O Si Si O O O Si O O Si Si O O Si O O O Si Si O O O Si O Si O Si O O O O O Si Si Si O O Si Si O Si O Si O Si O O O Si O O O Si O O O Hf O O O Hf Hf Hf O O O Hf Hf O O O O O O O O O O O Hf O O Hf O Hf O Hf O O Hf Hf O O Hf O O Hf Hf Hf O O O O O Hf Hf Hf O O O O O O Hf O O O Hf Hf O O Hf Hf O O O O O Sc O Sc O Gd O Gd", "tags": "1000110101101101010001000110101111010011010010111001100011011011001000101211222212112122121222211111122121122121211221122221211112122112111222121111111111", "positions_angstrom": [[10.274, 8.876, 13.074], [0.661, 9.747, 8.413], [6.392, 0.08, 6.148], [7.056, 6.276, 8.038], [9.472, 1.399, 12.192], [6.569, 4.443, 9.906], [3.548, 4.322, 8.66], [0.883, 3.663, 14.236], [1.014, 5.761, 5.79], [2.228, 8.612, 10.461], [5.638, 3.895, 16.546], [2.032, 4.522, 6.089], [3.858, 6.962, 11.812], [7.387, 8.867, 9.921], [0.21, 8.219, 6.295], [8.681, 2.233, 9.775], [8.786, 9.761, 7.138], [3.441, 5.358, 9.875], [6.623, 9.384, 8.562], [3.448, 2.837, 9.307], [7.683, 5.137, 8.968], [3.113, 8.412, 11.838], [4.848, 4.446, 7.69], [6.923, 8.059, 6.212], [3.56, 4.6, 5.437], [9.794, 6.939, 9.599], [4.805, 4.318, 11.837], [0.083, 6.417, 8.201], [1.7, 9.925, 9.659], [8.781, 2.547, 8.162], [6.482, 7.631, 10.553], [2.411, 4.838, 12.408], [9.97, 7.382, 12.448], [8.866, 8.276, 9.417], [0.452, 0.403, 6.034], [9.667, 3.951, 16.794], [10.4, 6.648, 6.591], [6.131, 1.59, 6.715], [0.164, 7.098, 10.976], [6.238, 8.307, 13.174], [1.228, 3.154, 5.64], [2.039, 3.427, 13.149], [7.602, 1.926, 7.274], [0.953, 1.858, 6.601], [8.425, 7.622, 12.169], [5.069, 4.354, 6.084], [8.756, 5.764, 9.969], [3.963, 9.77, 11.971], [7.167, 2.965, 11.95], [2.431, 1.623, 7.21], [10.278, 2.245, 7.655], [0.588, 1.143, 12.006], [8.721, 2.64, 11.357], [3.51, 1.493, 8.402], [5.62, 2.829, 5.763], [5.017, 1.381, 7.869], [1.088, 9.33, 13.865], [6.382, 4.353, 11.51], [8.871, 6.285, 6.105], [3.607, 5.386, 11.487], [0.803, 0.302, 10.672], [7.275, 6.494, 6.446], [6.825, 5.661, 12.364], [6.861, 7.277, 12.107], [2.263, 4.556, 7.701], [8.531, 4.134, 8.03], [7.467, 10.013, 11.05], [10.399, 9.663, 6.967], [6.222, 5.468, 5.691], [3.064, 0.186, 9.212], [1.38, 0.367, 13.261], [7.186, 9.444, 7.027], [6.24, 9.415, 17.35], [4.171, 10.08, 22.551], [9.093, 9.331, 17.311], [9.542, 7.705, 18.356], [9.408, 2.434, 20.549], [7.667, 7.64, 22.505], [7.673, 10.083, 22.554], [5.918, 3.681, 22.133], [5.951, 2.701, 18.396], [7.67, 1.023, 21.028], [7.609, 0.542, 14.872], [7.656, 1.272, 18.776], [4.169, 2.387, 22.5], [5.808, 7.74, 18.344], [4.174, 6.267, 21.027], [9.42, 10.403, 20.74], [7.638, 3.832, 18.43], [4.168, 4.83, 22.559], [3.915, 8.91, 18.115], [2.414, 2.427, 20.548], [0.674, 4.827, 22.563], [9.415, 7.681, 20.548], [5.922, 10.404, 20.736], [0.729, 3.756, 18.756], [1.463, 2.483, 11.916], [9.659, 6.478, 16.836], [2.423, 2.516, 18.431], [7.668, 6.923, 18.775], [0.69, 6.415, 18.903], [5.923, 8.932, 22.126], [5.916, 2.431, 20.545], [4.132, 5.106, 17.238], [7.668, 4.832, 22.563], [9.43, 2.69, 18.391], [5.725, 6.465, 16.857], [0.664, 2.385, 22.504], [9.417, 3.682, 22.138], [4.335, 0.072, 17.067], [5.922, 5.152, 20.743], [4.251, 1.258, 18.843], [7.67, 6.27, 21.033], [4.161, 6.459, 18.913], [4.007, 10.345, 15.154], [2.424, 8.929, 22.126], [0.674, 6.264, 21.031], [3.772, 0.644, 13.412], [2.461, 3.882, 16.877], [2.43, 7.676, 20.541], [7.663, 2.389, 22.506], [4.177, 7.638, 22.499], [9.422, 5.155, 20.751], [7.728, 0.235, 16.83], [4.17, 1.018, 21.026], [2.408, 7.665, 18.452], [2.452, 6.414, 16.896], [7.873, 4.074, 14.742], [0.62, 1.25, 18.897], [0.679, 7.635, 22.498], [9.518, 1.33, 16.853], [2.422, 5.149, 20.741], [9.421, 8.934, 22.131], [2.395, 0.931, 17.084], [5.656, 1.078, 13.193], [0.672, 10.076, 22.556], [0.747, 5.074, 17.224], [0.53, 0.001, 17.135], [4.205, 3.783, 18.739], [2.418, 10.401, 20.737], [0.669, 1.017, 21.03], [2.42, 3.681, 22.133], [0.862, 8.935, 18.362], [5.923, 7.68, 20.541], [10.22, 6.283, 13.563], [9.507, 3.937, 11.823], [5.919, 1.424, 16.752], [9.643, 4.442, 13.711], [3.328, 2.601, 13.726], [7.042, 10.102, 12.975], [0.957, 9.507, 15.443], [7.719, 5.168, 16.636], [2.267, 8.39, 13.268], [6.412, 2.503, 14.7]]}, "structure_after_r2SCAN": {"cell_angstrom": [10.5, 10.5, 28.0], "elements": "O O O O O O Si O O O O Si O Si O O O O O O Si Si O O O Si O O Si Si O O Si O O O Si Si O O O Si O Si O Si O O O O O Si Si Si O O Si Si O Si O Si O Si O O O Si O O O Si O O O Hf O O O Hf Hf Hf O O O Hf Hf O O O O O O O O O O O Hf O O Hf O Hf O Hf O O Hf Hf O O Hf O O Hf Hf Hf O O O O O Hf Hf Hf O O O O O O Hf O O O Hf Hf O O Hf Hf O O O O O Sc O Sc O Gd O Gd", "tags": "1000110101101101010001000110101111010011010010111001100011011011001000101211222212112122121222211111122121122121211221122221211112122112111222121111111111", "positions_angstrom": [[10.272, 8.743, 13.085], [0.661, 9.747, 8.413], [6.392, 0.08, 6.148], [7.056, 6.276, 8.038], [9.449, 1.253, 12.212], [6.616, 4.359, 9.888], [3.548, 4.322, 8.66], [1.57, 3.772, 14.675], [1.014, 5.761, 5.79], [2.28, 8.551, 10.33], [6.449, 3.188, 16.444], [2.032, 4.522, 6.089], [3.961, 6.852, 11.766], [7.416, 8.805, 9.873], [0.21, 8.219, 6.295], [8.674, 2.1, 9.732], [8.786, 9.761, 7.138], [3.427, 5.331, 9.889], [6.623, 9.384, 8.562], [3.448, 2.837, 9.307], [7.683, 5.137, 8.968], [3.179, 8.285, 11.682], [4.848, 4.446, 7.69], [6.923, 8.059, 6.212], [3.56, 4.6, 5.437], [9.795, 6.904, 9.568], [4.868, 4.175, 11.759], [0.083, 6.417, 8.201], [1.714, 9.921, 9.645], [8.781, 2.547, 8.162], [6.539, 7.546, 10.519], [2.584, 4.653, 12.474], [10.016, 7.257, 12.402], [8.874, 8.223, 9.34], [0.452, 0.403, 6.034], [10.273, 3.213, 16.687], [10.4, 6.648, 6.591], [6.131, 1.59, 6.715], [0.189, 7.094, 10.92], [6.293, 8.162, 13.148], [1.228, 3.154, 5.64], [2.409, 3.258, 13.334], [7.602, 1.926, 7.274], [0.953, 1.858, 6.601], [8.447, 7.532, 12.215], [5.069, 4.354, 6.084], [8.751, 5.753, 9.989], [4.057, 9.615, 11.887], [7.236, 2.841, 11.931], [2.431, 1.623, 7.21], [10.278, 2.245, 7.655], [0.602, 1.047, 12.143], [8.749, 2.497, 11.297], [3.51, 1.493, 8.402], [5.62, 2.829, 5.763], [5.017, 1.381, 7.869], [1.185, 9.137, 13.764], [6.449, 4.212, 11.488], [8.871, 6.285, 6.105], [3.696, 5.273, 11.48], [0.944, 0.36, 10.735], [7.275, 6.494, 6.446], [6.867, 5.53, 12.332], [6.873, 7.129, 12.067], [2.263, 4.556, 7.701], [8.531, 4.134, 8.03], [7.628, 9.914, 11.004], [10.399, 9.663, 6.967], [6.222, 5.468, 5.691], [3.064, 0.186, 9.212], [1.382, 0.208, 13.32], [7.186, 9.444, 7.027], [6.934, 8.68, 17.209], [4.921, 9.286, 22.401], [9.789, 8.615, 17.332], [10.331, 6.923, 18.225], [10.157, 1.639, 20.399], [8.417, 6.845, 22.355], [8.423, 9.288, 22.403], [6.668, 2.886, 21.983], [6.688, 1.944, 18.297], [8.42, 0.228, 20.878], [8.33, -0.08, 14.83], [8.361, 0.506, 18.673], [4.919, 1.593, 22.35], [6.497, 7.007, 18.193], [4.923, 5.473, 20.877], [10.17, 9.609, 20.589], [8.362, 3.088, 18.408], [4.918, 4.036, 22.409], [4.613, 8.106, 17.887], [3.163, 1.632, 20.398], [1.424, 4.032, 22.413], [10.165, 6.886, 20.398], [6.672, 9.61, 20.586], [1.501, 2.98, 18.416], [1.207, 2.532, 12.413], [10.484, 5.761, 16.663], [3.167, 1.778, 18.278], [8.405, 6.168, 18.56], [1.438, 5.653, 18.798], [6.673, 8.138, 21.975], [6.666, 1.636, 20.395], [4.867, 4.341, 17.091], [8.418, 4.037, 22.413], [10.163, 1.985, 18.281], [6.39, 5.772, 16.705], [1.414, 1.59, 22.354], [10.167, 2.887, 21.988], [5.043, -0.663, 16.951], [6.672, 4.357, 20.593], [5.003, 0.472, 18.717], [8.42, 5.476, 20.883], [4.894, 5.678, 18.771], [4.558, 9.886, 15.054], [3.174, 8.135, 21.976], [1.424, 5.47, 20.881], [4.369, 0.317, 13.392], [3.306, 3.057, 16.656], [3.179, 6.882, 20.391], [8.413, 1.594, 22.356], [4.927, 6.843, 22.349], [10.172, 4.36, 20.601], [8.437, -0.499, 16.786], [4.92, 0.224, 20.876], [3.12, 6.827, 18.303], [3.184, 5.601, 16.73], [8.64, 3.63, 14.575], [1.326, 0.51, 18.816], [1.429, 6.841, 22.348], [10.208, 0.616, 16.794], [3.172, 4.354, 20.591], [10.171, 8.139, 21.981], [3.082, 0.152, 17.05], [6.234, 0.682, 13.217], [1.422, 9.282, 22.406], [1.476, 4.232, 16.748], [1.202, -0.721, 17.134], [4.943, 3.017, 18.592], [3.168, 9.606, 20.587], [1.419, 0.222, 20.88], [3.17, 2.886, 21.983], [1.623, 8.131, 18.172], [6.673, 6.885, 20.391], [10.358, 6.107, 13.429], [9.583, 3.787, 11.658], [6.639, 0.701, 16.658], [10.215, 4.176, 13.488], [3.641, 2.221, 13.528], [7.668, 9.64, 12.966], [1.331, 9.001, 15.338], [8.448, 4.54, 16.622], [2.242, 8.197, 13.01], [7.282, 1.928, 14.651]]}, "run_times": ["melt and quench of 2 cells with the learned potential PET-MAD, 64 runs (154 atoms): 2,725 to 5,747 s each on 4 vCPUs (AMD EPYC, Intel Xeon).", "r²SCAN relaxation in VASP, 128 runs (154 atoms): 889 to 4,118 s each on 16 vCPUs (AMD EPYC, Intel Xeon).", "HSE06 single point in VASP, 4 runs (154 atoms): 1,072 to 1,148 s each on 16 vCPUs (AMD EPYC, Intel Xeon)."]}